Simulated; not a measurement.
{"formula": "Cs2Cd(SeO3)2", "space_group": "R-3m", "property": "refractive index and optical absorption", "method": {"name": "r²SCAN by independent particles, moved to HSE06's gap, without excitons, local fields, phonons or spin–orbit coupling", "program": "dft", "known_error": "In our tests on 54 crystals with direct gaps over 1.2 eV, it missed the refractive index measured below the gap by 3% on average, while Abbe numbers were about a quarter too high, and absorption near the edge was often only half the measured."}, "notes": ["Local fields, which are strong in a molecule or a molecular ion, would lower the index most along its bonds, and can halve the birefringence.", "Coordinates of k are in the reciprocal axes of the conventional cell.", "The remaining notes are on the crystal's structure and ground state.", "The gap in r²SCAN is typically 20 to 30% too narrow, by our tests."], "structure": {"cell": {"a": 5.837, "c": 20.978}, "sites": [["Cs", "6c", 0, 0, 0.1993], ["Cd", "3a", 0, 0, 0], ["Se", "6c", 0, 0, 0.3694], ["O", "18h", 0.1527, 0.8473, 0.5962]], "relaxed_in": "r²SCAN", "starting_structure": "a measured one from the Crystallography Open Database"}, "values": {"refractive_index_at_long_wavelengths": 1.8, "electronic_permittivity": 3.23, "refractive_index_at_589_nm": 1.83, "refractive_index_at_589_nm_by_polarisation": {"across c": 1.87, "along c": 1.74}, "birefringence_at_long_wavelengths": 0.116, "birefringence_at_589_nm": 0.126, "abbe_number": 40, "onset_of_direct_absorption_at_1_per_μm_eV": 5.76, "onset_above_band_gap_eV": 0.44, "onset_of_direct_absorption_at_10_per_μm_eV": 5.85, "direct_absorption_at_589_nm_per_μm": 0, "efficiency_of_an_ideal_solar_cell_0.5_μm_thick_by_direct_absorption_percent": 0.0}, "ground_state": {"method": "r²SCAN", "program": "dft", "energy_above_hull_meV_per_atom": 0, "magnetic_order": "none"}, "notes_on_the_results": {"notes": ["Every transition is moved up by 0.99 eV, which makes the least direct gap 5.52 eV, as in HSE06. The band gap in HSE06 is 5.32 eV, and without phonons nothing is absorbed between the two.", "The transition across r²SCAN's least direct gap, at the zone-boundary point k = (0, 0, 1.5), is forbidden or nearly so: its Kane energy 2|p|²/m is under 0.01 eV. The first transition at that point whose mean Kane energy is 1 eV or more lies 0.91 eV higher.", "Some polarisation reaches 1 per μm at 5.61 eV, and at 5.80 eV all of them do, a spread of 0.19 eV. By axis, it is first reached at 5.80 eV across c and 5.61 eV along c.", "Up to 13 eV, the mean ε₂, smoothed, has 5 peaks, of which the lowest in energy and the most prominent are 1.2 at 6.0 eV, 4.2 at 6.5 eV, 3.5 at 8.5 eV and 3.7 at 10.8 eV.", "The onsets share the error of HSE06's gap. In our tests on crystals other than halides to which it gave 4 to 6 eV, HSE06 missed 14 measured band gaps by 0.4 eV on average, nearly always too narrow, and 28 edges of absorption by as much, either way."]}, "run_times": {"this_property": ["HSE06 single point with band energies (11 atoms, 25 k-points, bands at 7 k-points): 13 s on 16 vCPUs (AMD EPYC).", "r²SCAN single point with independent-particle optics, 2 runs (11 atoms, 108 k-points): 11 s (1 k-point for the optics, 25 empty bands) and 6.2 min (41 empty bands) on 4 vCPUs (AMD EPYC).", "Together these used 29 vCPU-minutes."]}}